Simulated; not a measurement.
{"guest": "Nb", "face": "MnP-type RhSi(011)", "about": "Nb in place of Rh, from the face inwards. That bears on whether it gathers at the face of a growing film of RhSi, or is buried in it. The face was cut from the crystal with a = 5.57, b = 3.11, c = 6.39 Å, with Si outermost.", "method": "Plane-wave PAW DFT in VASP 6.6.1, with its usual datasets at 450 eV. rev-vdW-DF2 made the structures, from the proposals of the learned potential PET-MAD. RPBE, BEEF-vdW and r²SCAN+rVV10 are single points on those, with all lengths scaled to each one's own lattice. The face is an ideal one, in a small cell with no other defect, and energies are electronic unless they say otherwise. The slab is Rh32Si32, 9.8 Å thick with its lowest 20 atoms held, in a cell of 0.79 nm² by 23.6 Å. Its k-mesh is 3×3 for structures and 4×4 shifted for energies, which are extrapolated from a Gaussian smearing of 0.2 eV, and have a dipole correction. The slab's runs have no spin, and each state was tested for a magnet from one start in rev-vdW-DF2. Against rev-vdW-DF2's, lengths are +0.8% in RPBE, +0.5% in BEEF-vdW, -0.5% in r²SCAN+rVV10. The guest is counted from solid Nb, and the atom that it replaces from solid Rh, which needn't be in equilibrium with this compound.", "search": "One Rh atom was replaced in each of 3 of its planes. At each site, PET-MAD relaxed 32 starts up to 1.5 Å off the site, and DFT the lowest one or two that stayed within 2.4 Å of it and left the other atoms on theirs. Any structure in which whole planes of the film had slid was set aside, even if lower, since these values are for the unfaulted film. The guest may be lower between the atoms, on top of the face, or where a neighbour has filled the site, none of which is sought here, and nor is any barrier.", "known_errors": ["Our check against measurements, mostly quoted ones, had only lone atoms in pure metals, with no halogen and only two on a lattice site. It added the interstitials' zero-point energies. For the deepest H's energy against the enthalpy of solution in the bulk, in 14 cases (H), rev-vdW-DF2 was off by a mean 0.11 eV (24% of their mean size), and by 21% in the changes between them, which met our mark. The first figure is 42% in RPBE, 52% in BEEF-vdW and 23% in r²SCAN+rVV10. For the face's state against the deepest, beside the enthalpy of segregation, in 15 cases (C, S, Si and H), rev-vdW-DF2 was off by a mean 0.29 eV (23% of their mean size), and by 56% in the changes between them, which missed our mark. The first figure is 25% in RPBE, 25% in BEEF-vdW and 30% in r²SCAN+rVV10. Those on a lattice site were off by 0.70 eV (50%) and 0.75 eV (79%), against measurements that we had marked beforehand as weak.", "In random samples, the differences between a case's states and tops moved by a mean 0.01 eV (1% of their mean size) and at most 0.10 eV, in 174 cases, with two more k-points each way in rev-vdW-DF2. Lone atoms' formation energies then moved by a mean 0.01 eV (1% of their mean size) and at most 0.14 eV, in 171 cases. The Bader charges' grid wasn't tested.", "Our DFT code, a second code with its own datasets, differed on the energies between states and tops by a mean 0.02 eV (1% of their mean size) and at most 0.14 eV, in 122 cases, and in r²SCAN+rVV10 by a mean 0.02 eV (1% of their mean size) and at most 0.15 eV, in 122 cases. It didn't repeat the formation energies.", "On lattice sites, a larger slab moved those differences in rev-vdW-DF2 by a mean 0.11 eV (13% of their mean size) and at most 0.53 eV, in 18 cases, and the formation energies by a mean 0.09 eV (5% of their mean size) and at most 0.59 eV, in 20 cases.", "Between the atoms, a larger slab moved those differences in rev-vdW-DF2 by a mean 0.08 eV (4% of their mean size) and at most 0.37 eV, in 9 cases, and the formation energies by a mean 0.05 eV (4% of their mean size) and at most 0.20 eV, in 9 cases.", "With three times the starts, on the same potential, 1 of 119 states and 1 of 15 tops were new or over 0.05 eV lower."], "sites": [{"site_under_the_outermost_atoms_Å": 0.5, "the_guest_lies": "in the site", "formation_energy_eV": {"rev-vdW-DF2": 1.81, "RPBE": 1.85, "BEEF-vdW": 1.82, "r²SCAN+rVV10": 1.82, "range": "0.04 eV, 2% of their mean size", "signs": "agree"}, "energy_over_that_at_3.3_Å_eV": {"rev-vdW-DF2": 0.15, "RPBE": 0.21, "BEEF-vdW": 0.17, "r²SCAN+rVV10": 0.05, "range": "0.16 eV, 110% of their mean size", "signs": "agree"}, "in_rev-vdW-DF2": {"move_off_the_site_Å": 0.45, "height_over_the_clean_face's_outermost_atoms_Å": -0.09, "nearest_neighbours_Å": {"Si": [2.49, 2.56, 2.58, 2.59, 2.68], "Rh": [2.78, 2.96]}, "bader_charge_e": 0.87, "largest_move_of_a_film_atom_Å": 0.19, "it_and_its_neighbours_Å": "Nb 0.00 0.00 -0.09; Si 0.94 -2.30 0.05; Si -2.48 -0.63 0.10; Si 2.14 -0.60 -1.41; Si -0.25 2.17 -1.48; Si -0.18 -1.29 -2.43; Rh 2.06 1.75 -0.74; Rh -1.32 -2.57 -0.75"}}, {"site_under_the_outermost_atoms_Å": 0.8, "the_guest_lies": "in the site", "formation_energy_eV": {"rev-vdW-DF2": 1.98, "RPBE": 2.03, "BEEF-vdW": 2.05, "r²SCAN+rVV10": 2.04, "range": "0.07 eV, 3% of their mean size", "signs": "agree"}, "energy_over_that_at_3.3_Å_eV": {"rev-vdW-DF2": 0.32, "RPBE": 0.39, "BEEF-vdW": 0.4, "r²SCAN+rVV10": 0.27, "range": "0.13 eV, 38% of their mean size", "signs": "agree"}, "in_rev-vdW-DF2": {"move_off_the_site_Å": 0.32, "height_over_the_clean_face's_outermost_atoms_Å": -0.5, "nearest_neighbours_Å": {"Si": [2.5, 2.55, 2.57, 2.62, 2.76], "Rh": [2.69, 2.85, 2.91]}, "bader_charge_e": 0.99, "largest_move_of_a_film_atom_Å": 0.3, "it_and_its_neighbours_Å": "Nb 0.00 0.00 -0.50; Si -2.37 0.51 0.12; Si -1.17 2.10 -1.35; Si 2.32 0.39 -1.52; Si 0.00 -2.51 0.24; Rh 1.17 2.42 -0.58; Si -1.16 -1.44 -2.55; Rh -2.17 -1.84 -0.50; Rh 2.23 -1.86 -0.56"}}, {"site_under_the_outermost_atoms_Å": 3.3, "the_guest_lies": "in the site", "formation_energy_eV": {"rev-vdW-DF2": 1.66, "RPBE": 1.64, "BEEF-vdW": 1.65, "r²SCAN+rVV10": 1.77, "range": "0.13 eV, 8% of their mean size", "signs": "agree"}, "in_rev-vdW-DF2": {"move_off_the_site_Å": 0.22, "height_over_the_clean_face's_outermost_atoms_Å": -3.12, "nearest_neighbours_Å": {"Si": [2.56, 2.59, 2.61, 2.61, 2.62, 2.65], "Rh": [2.71, 2.75, 2.89, 2.9, 3.05]}, "bader_charge_e": 1.07, "largest_move_of_a_film_atom_Å": 0.28, "it_and_its_neighbours_Å": "Nb 0.00 0.00 -3.12; Si 2.44 -0.54 -2.56; Si 1.34 0.35 -5.31; Si -2.27 -0.46 -4.32; Si 1.17 -2.04 -4.25; Si 0.03 2.53 -2.43; Si -0.98 -1.52 -1.18; Rh -0.99 0.89 -0.76; Rh -1.17 -2.46 -3.48; Rh -2.19 1.85 -3.47; Rh 2.21 1.85 -3.44; Rh 1.26 -1.03 -0.54"}}], "run_times": ["rev-vdW-DF2 single points on a crystal at several volumes in VASP, 3 runs (1 to 8 atoms): 361 to 872 s each on 16 vCPUs (AMD EPYC).", "RPBE single points on a crystal at several volumes in VASP, 3 runs (1 to 8 atoms): 25 to 295 s each on 16 vCPUs (AMD EPYC, Intel Xeon).", "BEEF-vdW single points on a crystal at several volumes in VASP, 3 runs (1 to 8 atoms): 242 to 846 s each on 16 vCPUs (AMD EPYC, Intel Xeon).", "r²SCAN+rVV10 single points on a crystal at several volumes in VASP, 3 runs (1 to 8 atoms): 82 to 819 s each on 16 vCPUs (AMD EPYC).", "a search with the learned potential PET-MAD, 4 runs (64 atoms): 36 to 98 s each on 16 vCPUs (AMD EPYC, Intel Xeon).", "rev-vdW-DF2 relaxation of a slab in VASP, with the learned potential PET-MAD choosing the steps, 5 runs (64 atoms): 777 to 1,432 s each on 16 vCPUs (AMD EPYC, Intel Xeon).", "rev-vdW-DF2 single point on a slab in VASP, with Bader's charges by critic2, 4 runs (64 atoms): 630 to 755 s each on 16 vCPUs (AMD EPYC, Intel Xeon).", "RPBE, BEEF-vdW and r²SCAN+rVV10 single points on a slab in VASP, 4 runs (64 atoms): 2,163 to 4,878 s each on 16 vCPUs (AMD EPYC, Intel Xeon).", "rev-vdW-DF2 test for spin in VASP, 4 runs (64 atoms): 1,550 to 2,758 s each on 16 vCPUs (AMD EPYC, Intel Xeon)."]}